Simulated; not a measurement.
{"formula": "ScPdSi2", "space_group": "Cmcm", "property": "Bader charges", "method": {"name": "r²SCAN, with Bader's analysis of the density", "program": "our DFT code", "known_error": "In our tests on over 100 crystals, our DFT code's and VASP's mean charges of an element differed by 0.01 e in the median, and by about 0.3 e at most, in perchlorates, where our DFT code's match a calculation with all the electrons."}, "notes": ["Sites are numbered by element in the order of the structure's list, and are given only where an element's atoms differ by 0.05 e or more.", "A Bader charge is not an oxidation state: in a salt it's usually smaller, and in an alloy it also counts how the atoms share the space.", "Our own script averages the atoms' charges, and gives any maximum of the density on a bond between two like atoms of a non-metal or metalloid to those atoms.", "Electrons between the atoms, as in an electride, count as an atom's unless the density has a maximum there."], "values": {"mean_charges_e": {"Sc": 1.59, "Pd": -1.34, "Si": -0.13}, "charges_of_unlike_sites_e": {"Si1": -0.76, "Si2": 0.51}, "mean_basin_volumes_Å3": {"Sc": 11.5, "Pd": 21.3, "Si": 16.4}}, "structure": {"cell": {"a": 3.784, "b": 18.208, "c": 3.813}, "sites": [["Sc", "4c", 0, 0.0873, 0.25], ["Pd", "4c", 0, 0.3344, 0.25], ["Si", "4c", 0, 0.4631, 0.25], ["Si", "4c", 0, 0.7498, 0.25]], "relaxed_in": "r²SCAN", "starting_structure": "a calculated one from the Open Quantum Materials Database"}, "ground_state": {"method": "r²SCAN", "program": "our DFT code", "energy_above_hull_meV_per_atom": 69, "magnetic_order": "none"}, "run_times": {"this_property": ["Our DFT code, r²SCAN single point with Bader charges (8 atoms, 720 k-points): 28 s on 4 vCPUs (AMD EPYC)."]}}